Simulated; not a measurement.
{"formula": "La5YSe6", "space_group": "C2/m", "property": "optical response and colour of a metal", "method": {"name": "r²SCAN+rVV10", "program": "dft", "known_error": "In our tests on 21 metals, its reflectance near 633 nm missed the measured one by 4 percentage points in the median, but by 19 to 28 in copper, TiN and AuAl₂, and in an earlier test by 38 in VN."}, "notes": ["The spectrum is that of independent particles, without local fields or spin–orbit coupling. The free electrons' damping isn't calculated, but taken as 0.1 eV. The transitions between bands are smeared by 0.1 eV, and their lifetimes, which would smooth peaks and dips, are left out.", "A reflectance is a flat surface's at normal incidence, and the colour is that of its mirror reflection in daylight. They and ε are means over polarisations. The film is free-standing and has that mean ε, and the sunlight is AM1.5G. The sphere is far smaller than the wavelength, and a value for a range is a mean over photon energy. The dip is the lowest clear local minimum from 390 to 750 nm, and its place is only rough.", "r²SCAN+rVV10 misplaces the f levels of La, so the transitions from or to them are unreliable.", "The lowest plasmon is taken as the first energy at which ε₁ rises through zero with an ε₂ under 2, or under 5 if that zero is sharp. The strongest peak of energy loss can lie far higher. Over 8 eV ε₁ often grazes zero, so the plasmon can be many eV wide, and another zero could have counted. Its energy hasn't been tested against measurement."], "structure": {"cell": {"a": 7.381, "b": 12.789, "c": 7.373, "beta": 109.56}, "sites": [["La", "2a", 0, 0, 0], ["La", "4g", 0, 0.3287, 0], ["La", "4h", 0, 0.1661, 0.5], ["Y", "2d", 0, 0.5, 0.5], ["Se", "4i", 0.2606, 0, 0.7463], ["Se", "8j", 0.2411, 0.3389, 0.7413]], "relaxed_in": "r²SCAN+rVV10", "starting_structure": "a calculated one from the Alexandria database"}, "values": {"unscreened_plasma_energy_of_free_electrons_eV": 5.01, "polarisation_of_plasmon_and_onset": "none, as they are those of the mean ε", "lowest_plasmon_eV": 11.52, "interband_onset_eV": null, "reflectance_percent": {"450 nm": 16, "550 nm": 29, "633 nm": 43, "650 nm": 50}, "permittivity_at_633_nm": {"ε1": -1.8, "ε2": 2.6}, "dip_in_reflectance": {"wavelength_nm": 400, "reflectance_percent": 7}, "interband_ε2": {"0.5 eV": 14, "0.75 eV": 5.3, "1 eV": 2.8, "1.25 eV": 2.2, "1.5 eV": 2.3, "2 eV": 2.4, "3 eV": 1.5, "5 eV": 7.4}, "plasmonic_quality_−ε1/ε2_at_633_nm": 0.67, "colour_CIELAB": {"L*": 61, "a*": 1, "b*": 23, "C*": 23}, "sunlight_absorbed_by_an_opaque_piece_percent": 41, "daylight_through_a_10_nm_film_percent": 70, "width_of_hyperbolic_range_eV": 0.0, "absorption_of_a_small_sphere_in_water_um2_per_um3": {"400 to 700 nm": 38, "700 to 1350 nm": 16}, "mean_interband_ε2_from_800_to_2500_nm": 4.2}, "ground_state": {"method": "r²SCAN+rVV10", "program": "dft", "energy_above_hull_meV_per_atom": 6, "magnetic_order": "none"}, "notes_on_the_results": {"notes": ["The mean ε₁ first rises through zero at 2.57 eV, but with an ε₂ of 2.8 that is too damped to count as a plasmon. With such a loss a zero counts only if its width is under a fifth of its energy, and this one's width is 1.94 eV. The lowest zero that is sharp, or has little loss, is the plasmon at 11.52 eV.", "Up to 8 eV, the mean ε₂ of the transitions between bands has local peaks of 3.6 at 2.3 eV and 8.7 at 5.8 eV. It is already over 1 at 0.3 eV, the lowest energy that is looked at, so no onset is given. A clear window, in which it stays under 1 just above the plasmon, is looked for only where the plasmon lies under 5 eV.", "Between 0.5 and 5 eV, a small sphere of it in water absorbs with its most prominent peak at 1.83 eV, where its cross-section for each volume is 75 μm² per μm³ and ε is −3.3 + 2.5i. The sphere's plasmon needs ε₁ near −3.5 and a small ε₂.", "From 7.53 eV to 7.63 eV, ε₁ is negative for one polarisation and positive for another. But to count as hyperbolic it has to be larger in size than ε₂ in both, and no such range is 0.05 eV wide. Within that stretch it comes nearest at 7.57 eV, where ε is −0.45 + 8.4i along b and 0.33 + 7.7i at 9° from c."]}, "run_times": {"this_property": ["r²SCAN+rVV10 single point with independent-particle optics (12 atoms, 192 k-points, 239 bands, k·p interpolation between the k-points): 2.1 min on 16 vCPUs (AMD EPYC)."]}}